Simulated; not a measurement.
{"formula": "Cr2Sb3", "space_group": "C2/m", "property": "relaxed structure and formation energy", "method": {"name": "r²SCAN", "program": "dft", "known_error": "On magnetic metals in our tests, it missed measured formation enthalpies by 0.08 eV per atom and volumes by 2% on average. Its competing phases and elements may have used any of our builds. Put on one zero, their energies agreed within 0.13 meV per atom in nine of ten, but about one magnetic run in fifty ended in another state."}, "notes": ["The values with spin–orbit coupling rest on a further run, with no atom moved and the spins started along c. All the others leave it out.", "The hull is built from a list of measured and predicted phases of these elements, in the same method. Most of those were relaxed by a learned potential and then loosely by DFT, which in a few left the potential's cell as it was.", "In our tests the cohesive energies of 22 transition metals missed by 0.4 eV per atom on average, and a compound carries its elements' errors in proportion.", "The states at the Fermi level are averaged over about 0.1 eV.", "A label such as Cr1 counts that element's sites, in the structure's order.", "Our list of phases has no other structure of this formula, so none was compared.", "r²SCAN puts the magnetic metals Cr, Fe and Co too low in energy beside many of their compounds, so one that has been made can seem unstable, most of all where that element is among its competing phases. In our tests, the formation energies of CoSb, Co₂P, Zr₂Co, HfCo₂, FeGe, FeSi and Cr₃Si lay about 0.1 to 0.2 eV per atom above measured ones, but those of Pt's alloys with Cr or Fe (CrPt₃, FePt, FePt₃ and Fe₃Pt) lay about as far below.", "r²SCAN can give a metal moments that are too large, or that the real one lacks, and can choose the wrong order.", "r²SCAN's large moments on Cr made several metals' volumes over 5% too large in our tests."], "caution": "Some of these results are doubtful; see the notes after them.", "structure": {"cell": {"a": 13.386, "b": 4.084, "c": 9.261, "beta": 113.66}, "sites": [["Cr", "4i", 0.1105, 0, 0.3304], ["Cr", "4i", 0.2376, 0, 0.126], ["Sb", "4i", 0.1116, 0, 0.8059], ["Sb", "4i", 0.3372, 0, 0.4514], ["Sb", "4i", 0.3984, 0, 0.8698]], "relaxed_in": "r²SCAN", "before_relaxation": {"source": "a guess, made by putting other elements into a known structure and scaling its cell", "space_group": "C2/m", "cell": {"a": 14.294, "b": 3.571, "c": 10.302, "beta": 124.75}, "sites": [["Cr", "4i", 0.1531, 0, 0.3733], ["Cr", "4i", 0.2522, 0, 0.1274], ["Sb", "4i", 0.0854, 0, 0.8135], ["Sb", "4i", 0.3758, 0, 0.4545], ["Sb", "4i", 0.3942, 0, 0.8685]]}}, "values": {"formation_energy_eV_per_atom": -0.003, "energy_above_hull_meV_per_atom": 115, "cohesive_energy_eV_per_atom": 2.93, "band_gap_eV": 0.0, "states_at_fermi_level_per_eV_per_atom": 0.35, "unenhanced_sommerfeld_coefficient_mJ_per_K2_per_mol_of_atoms": 0.82, "density_g_per_cm3": 6.72, "volume_Å3_per_atom": 23.19, "magnetic_order": "antiferromagnetic", "kind_of_order_is_decided_in_this_method": true, "net_moment_μB_per_formula_unit": 0.0, "formation_energy_with_spin_orbit_eV_per_atom": -0.003, "band_gap_with_spin_orbit_eV": 0.0, "states_at_fermi_level_with_spin_orbit_per_eV_per_atom": 0.35, "dimensions_of_bonding": 3, "is_polar": false, "nearest_neighbours_Å": {"Cr–Sb": 2.72}, "neighbours": {"Cr1": "6 Sb at 2.72 to 2.78 Å and 1 Cr at 3.01 Å", "Cr2": "6 Sb (2 at 2.75 and 4 at 2.76 Å) and 3 Cr (1 at 3.01 and 2 at 3.22 Å)", "Sb1": "4 Cr (1 at 2.72 and 3 at 2.76 Å)", "Sb2": "4 Cr (3 at 2.76 and 1 at 2.78 Å)", "Sb3": "4 Cr (2 at 2.73 and 2 at 2.75 Å) and 1 Sb at 2.82 Å"}, "lowest_mixture_of_other_formulas": [{"formula": "CrSb", "space_group": "P6_3/mmc", "share_of_atoms": 0.8, "formation_energy_eV_per_atom": -0.147, "structure_is_from": "the Materials Project"}, {"formula": "Sb", "share_of_atoms": 0.2}], "energy_above_that_mixture_meV_per_atom": 115}, "notes_on_the_results": {"notes": ["DFT reaches this structure both by itself and after a learned potential has taken the relaxation's first steps. No distortion of lower symmetry was looked for, except any that an order of spins or orbitals brings, so the crystal may be unstable against one.", "The crystal's relaxation moved far from the starting structure.", "The formation energy is relative to antiferromagnetic bcc Cr and rhombohedral Sb."]}, "run_times": {"relaxation_and_ground_state": ["The learned potential PET-OMat, first guess at the structure, which DFT may not use (10 atoms): 12 s on 4 vCPUs (AMD EPYC).", "r²SCAN single point, 2 runs (10 atoms, 54 k-points, spin-polarised): 14 s each on 4 vCPUs (AMD EPYC).", "r²SCAN single point, 44 runs (spin-polarised): from 8 s (10 atoms, 144 k-points, light settings) to 39 s (20 atoms, 192 k-points) on 16 vCPUs (AMD EPYC), summing to 9.5 min.", "r²SCAN relaxation, 8 runs (spin-polarised): from 10 s (10 atoms, 81 k-points, 2 steps) to 64 s (20 atoms, 80 k-points, 6 steps) on 16 vCPUs (AMD EPYC), summing to 4.5 min.", "r²SCAN single point with band energies (20 atoms, 192 k-points, bands at 161 k-points, spin-polarised): 94 s on 16 vCPUs (AMD EPYC).", "r²SCAN single point with density of states (20 atoms, 48 k-points, 384-point k-mesh for the density of states, spin-polarised): 45 s on 16 vCPUs (AMD EPYC).", "r²SCAN+SOC single point with density of states (20 atoms, 48 k-points, 384-point k-mesh for the density of states): 2.5 min on 16 vCPUs (AMD EPYC).", "Together these used 5.1 vCPU-hours."]}}